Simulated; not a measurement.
{"material": "amorphous Zn₅₃Ga₃₈Hf₉ oxide", "nominal_atomic_percent": {"Ga": 16.67, "Hf": 3.95, "O": 56.14, "Zn": 23.25}, "how_its_cells_were_made": "The learned potential PET-MAD-S 1.6 cooled 6 melts of about 99 atoms (starting temperature 2900 to 3200 K) at 64 to 71 K/ps, with its pressure corrected to DFT's, to 45% of their starting temperature, and then to 300 K in a few ps. VASP, in r²SCAN+rVV10 without spin, then relaxed each glass's atoms and volume at 0 K. Springs kept the hot anions from pairing. So fast a quench leaves more disorder than a real glass has, and the composition may really crystallise or unmix.", "cell": "Number 6 of 6. One cell's values scatter about the glass's.", "atoms_in_the_cell": {"Ga": 16, "Hf": 4, "O": 55, "Zn": 23}, "structure": {"method": "A learned potential's quench, last relaxed in r²SCAN+rVV10 by our DFT code.", "cubic_cell_side_angstrom": 10.668, "positions_angstrom": {"Ga": [[4.9, 7.12, 7.29], [0.69, 1.8, 1.26], [1.52, 0.58, 8.83], [10.54, 1.33, 4.38], [6.45, 6.36, 1.16], [5.75, 1.26, 3.74], [7.21, 4.95, 7.16], [5.51, 7.07, 4.2], [9.07, 4.23, 4.34], [10.25, 5.41, 8.35], [7.06, 9.35, 10.31], [8.76, 3.91, 1.34], [0.09, 9.6, 2.41], [7.29, 1.76, 6.72], [3.69, 4.24, 4.43], [2.54, 0.57, 3.37]], "Hf": [[4.77, 3.43, 8.41], [1.26, 5.1, 2.1], [4.75, 10.44, 7.98], [4.26, 0.65, 0.49]], "O": [[5.08, 5.28, 0.71], [0.53, 9.17, 0.72], [9.92, 2.85, 5.16], [9.93, 10.56, 5.24], [6.78, 3.21, 7.78], [5.93, 7.81, 5.86], [8.46, 5.81, 8.16], [8.81, 8.62, 6.55], [5.14, 5.36, 4.53], [3.97, 8.09, 4.01], [5.52, 5.44, 7.75], [0.28, 1.2, 10.2], [8.0, 3.54, 2.99], [0.54, 4.87, 6.82], [6.67, 2.2, 5.03], [0.02, 6.21, 1.05], [8.2, 2.62, 0.17], [8.49, 9.35, 9.17], [7.98, 10.04, 1.12], [10.49, 3.82, 9.19], [10.44, 0.78, 2.55], [5.8, 0.01, 9.91], [1.68, 1.63, 4.6], [3.52, 3.73, 6.19], [2.36, 3.98, 0.78], [5.14, 8.5, 8.44], [6.53, 0.11, 7.04], [2.07, 4.95, 3.98], [1.55, 2.03, 7.73], [10.58, 3.43, 1.68], [3.19, 0.14, 9.42], [6.23, 7.8, 0.06], [4.1, 0.65, 4.28], [1.74, 9.54, 3.33], [5.71, 1.17, 1.89], [3.11, 6.95, 6.86], [0.84, 7.7, 5.75], [0.07, 7.1, 8.84], [9.44, 8.5, 3.13], [7.77, 4.92, 5.44], [2.58, 6.58, 1.66], [3.1, 4.56, 8.88], [2.49, 1.26, 1.62], [6.57, 10.12, 4.15], [2.7, 7.43, 9.66], [4.01, 9.46, 1.13], [6.68, 7.3, 2.82], [0.59, 9.78, 8.27], [4.59, 2.58, 10.25], [3.52, 9.79, 6.52], [8.13, 5.63, 1.12], [9.04, 1.58, 7.54], [4.39, 1.74, 7.51], [10.18, 5.52, 3.63], [4.62, 3.15, 3.22]], "Zn": [[10.02, 8.61, 5.03], [1.06, 7.43, 0.03], [9.28, 2.26, 9.34], [9.28, 6.75, 2.27], [4.33, 8.28, 10.25], [1.65, 3.55, 9.65], [7.47, 9.15, 2.75], [7.23, 9.35, 5.89], [10.08, 9.82, 10.06], [4.38, 3.57, 1.33], [9.68, 10.36, 7.17], [8.85, 7.71, 8.22], [0.01, 2.89, 6.94], [2.88, 1.84, 6.17], [6.42, 3.98, 4.11], [0.75, 5.89, 5.13], [7.4, 1.19, 1.02], [2.51, 5.13, 7.09], [3.03, 8.3, 2.31], [4.77, 9.64, 4.97], [3.37, 5.78, 10.57], [2.58, 8.33, 5.4], [1.62, 7.95, 7.94]]}}, "density": {"method": "The volume that VASP's r²SCAN+rVV10 gave after the learned potential's quench.", "known_error": "It was 4% from the measured density (root mean square) in 45 oxide glasses and dense films.", "g_per_cm3": 5.76}, "thermal_conductivity": {"method": "Calculated by the harmonic theory of Allen and Feldman, in r²SCAN+rVV10 without spin, by our plane-wave PAW DFT code. That relaxed the cell's atoms again at its volume, to 0.003 eV/Å, and found its force constants by perturbation theory, at 500 eV and Γ. They were interpolated to 4×4×4 wavevectors, with the long-ranged forces of the Born charges. A mode's diffusivity sums its couplings to the others by the heat flux, and we gave that sum's delta function a Gaussian's standard deviation of 1 meV, which is four spacings of the lower half of the modes. The modes have Bose–Einstein statistics, and the structure is frozen at every temperature. Anharmonicity, the long free paths of sound waves, any electrons' heat and a film's interfaces are left out.", "known_error": "It usually reads low, and it failed its check on films. For about 55 bulk oxide glasses at room temperature, it gave a median 0.8 of the measured value, and 0.65 to 1.1 for eight in ten. About a quarter of those were measured as diffusivities, which we multiplied by our own heat capacities. For 19 oxide and nitride films the median was 0.8 too, but that range was 0.5 to 1.6, and it predicted the changes between one laboratory's films no better than assuming none. In–Zn and In–Ga–Zn oxides read 0.45 to 0.75, and no oxide of Hf or Zr could be checked. Other temperatures are nearly unchecked, and the cold values can be much lower still, as Si₃N₄'s was at 100 K.", "at_300_k_w_per_m_k": 0.736, "along_x_y_and_z_at_300_k_w_per_m_k": [0.702, 0.745, 0.76], "by_temperature_w_per_m_k": {"100 K": 0.445, "150 K": 0.565, "200 K": 0.644, "250 K": 0.698, "300 K": 0.736, "400 K": 0.783, "500 K": 0.808, "600 K": 0.824}}, "dielectric_response": {"method": "Perturbation theory in r²SCAN+rVV10 by our DFT code, on a shifted 2×2×2 mesh, with the ions' part from the harmonic modes at Γ. One soft mode can dominate that part in a cell.", "known_error": "These weren't themselves checked against measurements. In 356 oxide cells both constants were a median 2% above those of a method in VASP, whose static constant erred by about 25% against measured oxides. That one was 1.6 to 1.8 times too high for five of nine films with much La or Zr, and only 0.4 to 0.6 of the four highest measured constants, those of Nb₂O₅, SrTa₂O₆, LaLuO₃ and a bismuth borate.", "electronic_dielectric_constant": 3.81, "static_dielectric_constant": 13.4, "mean_born_charges_e": {"Ga": 2.86, "Hf": 4.78, "O": -2.06, "Zn": 2.11}}, "run_times": ["r²SCAN+rVV10 relaxation, perturbation theory with a field and Allen–Feldman sums in our DFT code (98 atoms): 578 s on 16 vCPUs (AMD EPYC)."]}